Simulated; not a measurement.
{"formula": "PrPd2Ge", "space_group": "Pnma", "property": "orbital make-up of the electronic states", "method": {"name": "r²SCAN, with Löwdin's projections of the states", "program": "our DFT code", "known_error": "In our tests on 61 crystals, our DFT code and VASP agreed within 0.05 eV on a centre and 1 point on a share nine times in ten, but another choice of orbitals often changes a share by 10 to 60% of itself, and typically moves a centre by 0.1 eV, or by 0.3 for an early metal's d and 0.7 for a metal's p."}, "notes": ["Our DFT code projects the states on free atoms' orbitals, made orthogonal by Löwdin's method, and our own script averages over energy, so counts and shares are approximate.", "A shell's centre is the mean energy of the middle 80% of its filled states, over all its element's atoms, and its marks are the means around their 10% and 90% points. Its count includes its share of the bonds, so a formally empty shell has one too.", "Energies are from the Fermi level, and states are counted down to −12 eV, or −17 for Pr 5d, Ge 4s and Ge 4p. A shell may have gaps between its marks, so its centre is a mean and needn't be a level. Weight in a distant band can pull a mark far out, and the centre too.", "Densities of states are of both spins, and are converged to about 5%, except beside narrow peaks and in dips. Those at the Fermi level are averaged over about 0.1 eV, so beside a steep edge they take in its tail.", "The rest of the states lies in shells that aren't named, such as most elements' outer s, or in no orbital, as between the atoms. Most metals' empty p shells aren't projected on, so their neighbours' counts and shares take in part of that weight.", "The d shell of Pr is wide enough to take in part of the neighbours' states, so its weight in the filled states and at the Fermi level can be too high.", "The remaining notes are on the crystal's structure and ground state.", "Pr is calculated as trivalent, with its 4f electrons held in the core, so their moment and levels are left out. Its PAW file is pslibrary's, regenerated with an added f projector that was set by agreement with VASP."], "values": {"filled_shells": {"Pr 5d": {"electrons_per_atom": 2.1, "centre_eV": -2.75, "lower_mark_eV": -6.4, "upper_mark_eV": -0.5}, "Pd 4d": {"electrons_per_atom": 9.3, "centre_eV": -3.41, "lower_mark_eV": -4.8, "upper_mark_eV": -2.0}, "Ge 4s": {"electrons_per_atom": 1.4, "centre_eV": -9.24, "lower_mark_eV": -10.0, "upper_mark_eV": -4.2}, "Ge 4p": {"electrons_per_atom": 2.9, "centre_eV": -3.27, "lower_mark_eV": -5.4, "upper_mark_eV": -0.7}}, "states_at_the_fermi_level_per_eV_per_atom": 0.4, "mean_states_per_eV_per_atom_in_ranges_from_the_fermi_level": {"−1.5 to 0 eV": 0.45, "−0.3 to 0 eV": 0.34, "0 to 0.3 eV": 0.45, "0 to 1.5 eV": 0.49}, "shares_at_the_fermi_level_percent": {"Pr 5d": 34, "Ge 4p": 27, "Pd 4d": 24, "Ge 4s": 1, "the rest": 14}, "states_at_the_fermi_level_per_eV_per_atom_of_its_element": {"Pr 5d": 0.55, "Pd 4d": 0.19, "Ge 4s": 0.019, "Ge 4p": 0.43}}, "structure": {"cell": {"a": 7.683, "b": 7.02, "c": 5.77}, "sites": [["Pr", "4c", 0.033, 0.25, 0.15], ["Pd", "8d", 0.1761, 0.0526, 0.5891], ["Ge", "4c", 0.3763, 0.25, 0.8482]], "relaxed_in": "r²SCAN", "starting_structure": "a calculated one from the Materials Project"}, "ground_state": {"method": "r²SCAN", "program": "our DFT code", "energy_above_hull_meV_per_atom": 0, "magnetic_order_without_4f_moments": "none"}, "notes_on_the_results": {"notes": ["Within 1.5 eV of the Fermi level the density of states, per eV and atom and averaged over about 0.1 eV, is highest (0.63) at the upper end of that range. Within 1.5 eV of the Fermi level it is lowest (0.30) at −0.40 eV."]}, "run_times": {"this_property": ["Our DFT code, r²SCAN single point with density of states (16 atoms, 150 k-points, 1,080-point k-mesh for the density of states): 67 s on 16 vCPUs (AMD EPYC)."]}}